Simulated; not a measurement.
{"formula": "Cs2SnIBrCl2", "space_group": "I4mm", "property": "electric field gradients and quadrupole couplings", "method": {"name": "r²SCAN+rVV10", "program": "dft", "known_error": "In our tests on 74 crystals, 83 quadrupole couplings of various elements lay typically 10% from the measured ones, and within 25% four times in five, though small ones can be far off."}, "notes": ["The gradients are for atoms at rest. Vzz is the tensor's principal value of largest size. A coupling is the size of eQVzz/h, for the isotope's tabulated quadrupole moment Q (Stone, IAEA, INDC(NDS)-0833, 2021). A site's number counts its element's sites in the structure's order.", "Spin–orbit coupling is left out, which can move the gradients at and beside Sn and I. In our tests it moved some heavy elements' by next to nothing, and Bi's in Bi₂Se₃ by over half.", "The remaining notes are on the crystal's structure and ground state.", "The gap of a halide in r²SCAN+rVV10 is typically 25 to 35% too narrow, by our tests.", "With spin–orbit coupling a gap in r²SCAN+rVV10 is usually too narrow, so it needn't be nearer the real one than the gap without."], "structure": {"cell": {"a": 5.534, "c": 18.399}, "sites": [["Cs", "2a", 0, 0, 0], ["Cs", "2a", 0, 0, 0.2648], ["Sn", "2a", 0, 0, 0.6239], ["I", "2a", 0, 0, 0.7986], ["Br", "2a", 0, 0, 0.4664], ["Cl", "4b", 0, 0.5, 0.1272]], "relaxed_in": "r²SCAN+rVV10", "starting_structure": "a calculated one from the Open Quantum Materials Database"}, "values": {"sites": {"Cs1": {"Vzz_1e21_V_per_m2": -1.56, "asymmetry": 0.0, "isotope": "133Cs", "quadrupole_coupling_size_MHz": 0.129, "highest_NQR_line_MHz": 0.028}, "Cs2": {"Vzz_1e21_V_per_m2": 1.33, "asymmetry": 0.0, "isotope": "133Cs", "quadrupole_coupling_size_MHz": 0.11, "highest_NQR_line_MHz": 0.024}, "Sn": {"Vzz_1e21_V_per_m2": -4.09, "asymmetry": 0.0}, "I": {"Vzz_1e21_V_per_m2": 14.0, "asymmetry": 0.0, "isotope": "127I", "quadrupole_coupling_size_MHz": 232, "highest_NQR_line_MHz": 69.7}, "Br": {"Vzz_1e21_V_per_m2": 13.7, "asymmetry": 0.0, "isotope": "79Br", "quadrupole_coupling_size_MHz": 102, "highest_NQR_line_MHz": 51.0}, "Cl": {"Vzz_1e21_V_per_m2": 9.8, "asymmetry": 0.16, "Vzz_axis": "at right angles to c (towards a neighbouring Sn)", "isotope": "35Cl", "quadrupole_coupling_size_MHz": 19.4, "highest_NQR_line_MHz": 9.72}}}, "ground_state": {"method": "r²SCAN+rVV10", "program": "dft", "energy_above_hull_meV_per_atom": 7, "magnetic_order": "none"}, "notes_on_the_results": {"notes": ["By Löwdin's projections, Cl's p orbital along the axis of Vzz holds 1.68 electrons, and the two across it 1.88 each on average. These counts move charge from anions to cations, so they compare only between sites with like neighbours, and to about 0.03 electron. In our tests such counts followed large changes of a gradient, but not always those of about 10%."]}, "run_times": {"this_property": ["r²SCAN+rVV10 single point with electric field gradients (7 atoms, 147 k-points): 35 s on 4 vCPUs (Intel Xeon).", "r²SCAN+rVV10 single point (7 atoms, 147 k-points): 37 s on 4 vCPUs (Intel Xeon).", "Together these used 4.8 vCPU-minutes."]}}